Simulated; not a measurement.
{"formula": "Mg2SiO4", "space_group": "Cmc2_1", "property": "Pockels effect", "method": {"name": "r²SCAN perturbation theory for χ⁽²⁾, the Raman tensors, the Born charges and the vibrations at Γ, in a clamped cell at 0 K and at low optical frequency", "program": "The DFT code, with our own scripts for combining those by Veithen, Gonze and Ghosez's formula", "known_error": "In our tests on ten bulk crystals with gaps over 1.5 eV in r²SCAN, a main entry was typically 16% from the measured one and 0.6 to 1.3 times it, but three or four times off against films of AlN and GaN, and other entries were rougher."}, "notes": ["r is in Voigt's notation, with x, y and z along a, b and c. Symmetry gives the entries that aren't listed, and all change sign in the inverted crystal.", "Each largest value is over all polarisations of the light and directions of the field. The field's sense, which isn't given, is the one that makes r positive, and its parts' signs follow that.", "A field E changes the refractive index n by −n³rE/2.", "The remaining notes are on the crystal's structure and ground state.", "The gap in r²SCAN is typically 20 to 30% too narrow, by our tests."], "values": {"largest_r_pm_per_V": 1.81, "largest_n3r_pm_per_V": 9.69, "largest_n3r_over_the_permittivity_along_the_field_pm_per_V": 0.53, "of_the_largest_r": {"light_polarised": "along b", "field": "along c", "electrons_part_pm_per_V": 0.04, "ions_part_pm_per_V": 1.77, "clamped_permittivity_along_the_field": 18.4, "vibrations_that_give_most": [{"frequency_cm-1": 141, "part_pm_per_V": 0.97, "kinetic_energy": "52% on O and 39% on Mg"}, {"frequency_cm-1": 214, "part_pm_per_V": 0.7, "kinetic_energy": "77% on Mg and 22% on O"}, {"frequency_cm-1": 237, "part_pm_per_V": 0.36, "kinetic_energy": "54% on O, 25% on Mg and 21% on Si"}]}, "r_pm_per_V": {"r23": 1.81, "r13": 1.11, "r51": 0.4, "r42": 0.26, "r33": -0.12}, "electrons_parts_pm_per_V": {"r23": 0.04, "r13": 0.09, "r51": 0.1, "r42": 0.04, "r33": 0.02}, "ions_parts_pm_per_V": {"r23": 1.77, "r13": 1.01, "r51": 0.3, "r42": 0.22, "r33": -0.14}, "refractive_indices_for_light_polarised": {"along a": 1.778, "along b": 1.749, "along c": 1.742}}, "measured": ["Measured on Mg2SiO4 (forsterite): refractive index 1.67 (at 589 nm, single value for birefringent crystal).", "Measured on Mg2SiO4 (olivine): refractive index 1.651 (at 589 nm, mean index).", "Measured on Mg2SiO4 (olivine): refractive index 1.65 (at 589 nm, mean index).", "Measured on Mg2SiO4 (forsterite, Pnma): refractive index 1.63 (at 589 nm, single listed value)."], "structure": {"cell": {"a": 2.765, "b": 9.376, "c": 9.366}, "sites": [["Mg", "4a", 0, 0.1091, 0], ["Mg", "4a", 0, 0.3613, 0.169], ["Si", "4a", 0, 0.373, 0.8143], ["O", "4a", 0, 0.0061, 0.253], ["O", "4a", 0, 0.2477, 0.361], ["O", "4a", 0, 0.2946, 0.642], ["O", "4a", 0, 0.4548, 0.9776]], "relaxed_in": "r²SCAN", "starting_structure": "a calculated one from the Materials Project"}, "ground_state": {"method": "r²SCAN", "program": "dft", "energy_above_hull_meV_per_atom": 208, "magnetic_order": "none"}, "notes_on_the_results": {"notes": ["The electrons' response keeps r²SCAN's own gap, which is about 5.7 eV on its k-mesh, though a mesh can miss the band edges. The cell is clamped, as above its acoustic resonances, so the part that a piezoelectric strain adds is left out.", "The product n³r is largest for about the same light and field as r.", "The ratio of n³r to the clamped permittivity along the field is largest for about the same light and field as r.", "The remaining notes are on the crystal's structure and ground state.", "The crystal lies 208 meV per atom above another structure of this formula, a measured one (COD 9014297) in space group Pnma."]}, "run_times": {"this_property": ["r²SCAN DFPT Raman tensors and χ⁽²⁾ with their ground state (14 atoms, 24 k-points, 162-point k-mesh for the density and further k-points of its own for the field's response): 42 s on 16 vCPUs (AMD EPYC).", "r²SCAN DFPT Γ-point phonons, permittivity and Born charges with their ground state (14 atoms, 80 k-points, further k-points of its own for the field's response): 29 s on 16 vCPUs (AMD EPYC).", "Together these used 19 vCPU-minutes."]}}